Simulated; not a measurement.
{"formula": "Ba4La3F17", "space_group": "P1", "property": "point defect", "of": {"defect": "Ba vacancy", "site": ["Ba", "1a", 0.0385, 0.6337, 0.7905]}, "method": {"name": "r²SCAN supercell at one k-point, searched from several starting structures in PBEsol, corrected for its size, and set against HSE06's band edges", "program": "VASP 6.6.1, with our DFT code for the band edges and the permittivity, and pydefect 0.10.1 for the correction", "known_error": "This sort of defect wasn't checked systematically, but donors' levels deeper than 0.1 eV were 0.4 eV from measured ones on average, and anion vacancies' 0.6 eV, and localised holes were up to 0.8 eV too deep; formation energies were 0.5 eV off for Schottky and Frenkel pairs, nearly all in halides, and a like calculation of neutral oxygen vacancies was 0.8 eV off."}, "notes": ["The remaining notes are on the crystal's structure and ground state.", "The gap of a halide in r²SCAN is typically 25 to 35% too narrow, by our tests."], "caution": "Some of these results are doubtful; see the notes after them.", "structure": {"cell": {"a": 9.575, "b": 9.58, "c": 9.618, "alpha": 73.19, "beta": 72.69, "gamma": 72.92}, "sites": [["Ba", "1a", 0, 0, 0], ["Ba", "1a", 0.0385, 0.6337, 0.7905], ["Ba", "1a", 0.4296, 0.8388, 0.6953], ["Ba", "1a", 0.4717, 0.473, 0.4725], ["Ba", "1a", 0.6248, 0.7884, 0.0478], ["Ba", "1a", 0.6755, 0.4254, 0.8497], ["Ba", "1a", 0.7802, 0.0441, 0.6344], ["Ba", "1a", 0.8422, 0.6804, 0.425], ["La", "1a", 0.1157, 0.2763, 0.5822], ["La", "1a", 0.1969, 0.8938, 0.3498], ["La", "1a", 0.2624, 0.5638, 0.1227], ["La", "1a", 0.3387, 0.2129, 0.9074], ["La", "1a", 0.5791, 0.1249, 0.2713], ["La", "1a", 0.9097, 0.3534, 0.1942], ["F", "1a", 0.0092, 0.5758, 0.116], ["F", "1a", 0.0648, 0.2899, 0.9604], ["F", "1a", 0.0849, 0.7787, 0.2252], ["F", "1a", 0.1178, 0.0472, 0.5296], ["F", "1a", 0.1815, 0.4914, 0.3946], ["F", "1a", 0.1888, 0.762, 0.9057], ["F", "1a", 0.2053, 0.3045, 0.1642], ["F", "1a", 0.2261, 0.0891, 0.7778], ["F", "1a", 0.2441, 0.3903, 0.6911], ["F", "1a", 0.2735, 0.992, 0.0828], ["F", "1a", 0.2805, 0.7198, 0.5664], ["F", "1a", 0.3502, 0.4618, 0.9009], ["F", "1a", 0.3792, 0.6889, 0.2481], ["F", "1a", 0.3842, 0.199, 0.4781], ["F", "1a", 0.4348, 0.9413, 0.3254], ["F", "1a", 0.4749, 0.6575, 0.9536], ["F", "1a", 0.4844, 0.3915, 0.19], ["F", "1a", 0.518, -0.0018, 0.8255], ["F", "1a", 0.541, 0.149, 0.03], ["F", "1a", 0.5613, 0.2816, 0.7122], ["F", "1a", 0.5984, 0.5975, 0.5995], ["F", "1a", 0.6526, 0.9442, 0.4826], ["F", "1a", 0.6977, 0.2483, 0.3842], ["F", "1a", 0.7101, 0.566, 0.2821], ["F", "1a", 0.7242, 0.748, 0.7438], ["F", "1a", 0.7579, 0.9072, 0.1907], ["F", "1a", 0.7814, 0.2275, 0.0888], ["F", "1a", 0.8076, 0.5287, 0.9924], ["F", "1a", 0.8703, 0.8792, 0.8751], ["F", "1a", 0.8996, 0.1917, 0.7596], ["F", "1a", 0.9351, 0.4864, 0.6631], ["F", "1a", 0.9318, 0.3595, 0.4335], ["F", "1a", 0.9867, 0.0822, 0.2741], ["F", "1a", 0.9857, 0.8138, 0.5294]], "relaxed_in": "r²SCAN", "starting_structure": "a guess, made by putting other elements into another crystal's structure, and relaxing or resizing it with learned potentials"}, "values": {"host_band_gap_eV": 8.28, "stable_charges": [0, -1, -2], "further_charges_may_be_stable": true, "transition_levels": [{"charges": "0/-1", "above_valence_band_eV": null, "below_conduction_band_eV": null}, {"charges": "-1/-2", "above_valence_band_eV": 2.61, "below_conduction_band_eV": 5.66, "kind": "hole localised at the defect"}], "formation_energy_with_fermi_level_at_valence_band_top_eV": {"0": null, "-1": 2.8, "-2": 5.41}, "formation_energy_with_fermi_level_in_mid_gap_eV": -2.86, "growth_for_these_energies": {"favours_the_defect": "most", "chemical_potentials_from_elements_at_0_K_eV": {"Ba": -10.46}, "in_equilibrium_with": ["F₂ gas at 1000 K and 1 bar", "solid LaF₃ from the Materials Project"]}, "opposite_growth": {"chemical_potentials_from_elements_at_0_K_eV": {"Ba": -0.45}, "in_equilibrium_with": ["elemental La", "solid BaF₂ from the Materials Project"], "adds_to_formation_energy_eV": 10.01}, "unpaired_electrons": {"-1": 1, "-2": 0}, "capture_of_a_carrier": {"charge_before": -1, "captures": "electron", "zero_phonon_line_eV": 5.66, "relaxation_energy_eV": 2.83, "mean_phonon_energy_meV": 41, "huang_rhys_factor": 69.1, "classical_barrier_to_nonradiative_capture_eV": 0.71, "emission_peak_if_radiative_eV": 2.84, "emission_width_at_300_K_eV": 0.99}}, "ground_state": {"method": "r²SCAN", "program": "our DFT code", "energy_above_hull_meV_per_atom": 0, "magnetic_order": "none"}, "notes_on_the_results": {"notes": ["Charges from +2 to −2 were calculated, in a supercell of 48 atoms whose images lie 9.6 Å apart. There, at one mean-value k-point, away from Γ, VASP relaxed 53 defect structures with PBEsol, and then, with r²SCAN, the best at each charge that the defect held. A relaxation stops, often at its first step in the second functional, once it is predicted to gain under 4 meV more in the first or 8 meV in the second, and that gain is counted. One that runs out of steps may have up to 50 meV left. The size correction (after Kumagai and Oba) uses a static permittivity of 13.8 to 17.8 by axis. Of three sites it is on the one that is lowest at a charge of −2, by 0.10 and 0.14 eV in PBEsol. Its other charges were started only there, and on another site its levels may differ. Of the eight sites that Ba has, only three were calculated.", "Aligned by the mean electrostatic potential, HSE06's valence-band top lies 1.00 eV below r²SCAN's, and its conduction-band bottom 0.62 eV above r²SCAN's, whose gap is 6.66 eV with the supercell's settings. Unless it is said below, a deep level stays put while those edges move, so its depth changes by that edge's shift.", "The level (0/−1) isn't given: a further hole may well be held like the one before it, but this method can't show how deeply. At the level (−1/−2) the hole is localised on a pair of F that were 3.05 Å apart. Its energy is taken from the orbital that it empties, in the distorted cell with that orbital filled, since r²SCAN would spread it out, and moves with the valence-band top from r²SCAN to HSE06. It isn't known whether the defect can turn positive.", "At a charge of −2, its 10 nearest F (at first 2.62 to 3.20 Å away) move by 0.1 to 0.4 Å outwards. At a charge of −1 the defect has the localised hole. It is shared by two F, which close from 3.05 to 2.05 Å and hold 69% and 28% of its orbital.", "At a charge of 0 it or the atoms near it can rearrange, but the best such structure that was found misses being stable by 0.52 eV where it comes nearest: one F atom nearby moves 2.2 Å, and then has 1 F at 1.65 Å, while one other F atom moves 1.3 Å towards the site.", "At a charge of −1 the defect can capture an electron from the conduction-band bottom, which frees 5.66 eV. The atoms then move, by 6.7 amu^½ Å in mass-weighted distance, and give 2.83 eV to phonons, so the emission peaks at 2.84 eV. Of that relaxation, 0.70 eV is the correction for the cell's size, mostly for the ions' polarisation beyond it. The motion and its forces are only those within the cell. By the forces that set off that motion, the phonons' mean energy is 41 meV, and so the Huang–Rhys factor is 69. That makes the band 0.80 eV wide at half its height in the cold, and 0.99 eV at 300 K. The two states' parabolas cross 0.71 eV up, which is the classical barrier to capture without light. Any error in HSE06's gap passes into these energies. Stiff modes rule the phonons' mean energy, so the Huang–Rhys factor is a lower bound. In our tests in GaN, this method's emission peaks were 0.15 to 0.9 eV too low.", "At a charge of +2 and 0 at least one starting structure didn't settle, or rearranged the whole cell, and is left out. At a charge of 0 or above, the vacancy's holes can bond the anions around it in many ways. So further starting structures brought those anions together, or moved one towards the empty site. The most promising new structures, if any, were also relaxed in r²SCAN, and count where it finds them clearly lower. A still lower one isn't ruled out. Much of the conduction-band bottom lies on La, whose 4f levels r²SCAN misplaces, so the defect's levels are less sure than usual.", "These further numbers aren't settled. By r²SCAN's own states, at +2, 0, −1 and −2, without the trapped one, (0/−2) lies 1.12 eV above the valence-band top, and the metastable (0/−1) lies 1.99 eV above the valence-band top. A carrier in a wide orbital is counted from its band edge there, and moves with it from r²SCAN to HSE06. The energy of so spread a hole depends on the cell. At its one k-point, the perfect crystal's highest filled level lies 0.04 eV below the valence-band top.", "By this method a hole also traps itself in the perfect crystal, by 1.97 eV, so no more than the rest of its depth binds it to the defect.", "These numbers aren't settled, and are only for information. With the Fermi level at the valence-band top, the formation energy came out at 2.65 eV or less at a charge of 0. A bound isn't a run's energy, but that of the next charge with a weakly bound carrier added.", "F₂ is taken as no richer than at 1000 K and 1 bar, and all else is at 0 K. With the Fermi level less than 5.57 eV below the conduction-band bottom its energy is below zero, so it would form until it had pushed the Fermi level back.", "Only the nearest neighbours are listed, so longer bonds may be left out. HSE06 often makes so wide a gap too narrow, by a few tenths of an eV or, in the widest, by over 2 eV, so levels may lie further from one edge or both than is given, and one just inside the true gap may be missed. The edges' error also passes into the formation energies of charged states, and of those with a shallow or localised carrier."]}, "run_times": {"this_property": ["Our DFT code, r²SCAN single point (48 atoms, 12 k-points): 8 s on 16 vCPUs (AMD EPYC).", "Our DFT code, HSE06 single point with band energies (48 atoms, 8 k-points, bands at 1 k-point): 7.0 min on 32 vCPUs (Intel Xeon).", "Our DFT code, r²SCAN single point with band energies (48 atoms, 3×3×3 k-mesh, bands at 4 k-points): 21 s on 16 vCPUs (Intel Xeon).", "Our DFT code, r²SCAN DFPT Γ-point phonons, permittivity and Born charges with their ground state (48 atoms, 12 k-points, further k-points of its own for the field's response): 6.0 min on 16 vCPUs (Intel Xeon).", "pydefect, finite-size charge corrections, 40 runs: 2 to 4 s each on 4 vCPUs, summing to 1.7 min.", "Its runs, timed or not, include those on the perfect crystal, and any on an element, but not those behind its hull of competing phases."]}}